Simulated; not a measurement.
{"formula": "RuIrCuSi", "space_group": "F-43m", "property": "Mössbauer parameters", "of": {"nucleus": "193Ir"}, "method": {"name": "r²SCAN", "program": "dft", "known_error": "In our tests its isomer shifts missed 7 measured ones by 0.12 mm/s on average, of a range of 2.5, but none was in an alloy."}, "notes": ["The parameters are for atoms at rest. They are calculated with harder PAW data than usual. Velocities are for the γ ray of 73 keV.", "The isomer shift is against Ir metal, from the density at the nucleus by a straight line that is fitted to the measured shifts of 7 sites. So few sites make the known error itself unsure, and five of them are complex ions, which we calculated in salts of our own choice.", "The values leave out spin–orbit coupling."], "values": {"sites": {"Ir": {"isomer_shift_mm_per_s": -0.62, "quadrupole_splitting_mm_per_s": 0}}}, "structure": {"cell": {"a": 5.856}, "sites": [["Ru", "4a", 0, 0, 0], ["Ir", "4b", 0.5, 0.5, 0.5], ["Cu", "4c", 0.25, 0.25, 0.25], ["Si", "4d", 0.75, 0.75, 0.75]], "relaxed_in": "r²SCAN", "starting_structure": "a calculated one from the Alexandria database"}, "ground_state": {"method": "r²SCAN", "program": "dft", "energy_above_hull_meV_per_atom": 84, "magnetic_order": "none"}, "notes_on_the_results": {"notes": ["By Löwdin's projections, Ir's d orbitals hold 8.17 electrons. These counts move charge from anions to cations, so they compare only between sites with like neighbours, and to about 0.03 electron."]}, "run_times": {"this_property": ["r²SCAN single point with electric field gradients, 2 runs (4 atoms, 800 eV cutoff): 47 s (20×20×20 k-mesh) and 2.3 min (27×27×27 k-mesh) on 4 vCPUs (Intel Xeon).", "r²SCAN single point (4 atoms, 16×16×16 k-mesh): 19 s on 4 vCPUs (Intel Xeon).", "Together these used 14 vCPU-minutes."]}}